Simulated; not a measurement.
{"material": "VP on ZnO(10-10)", "family": "contacts to zinc oxide and gallium oxide", "design": {"semiconductor": "ZnO", "face": "(10-10)", "contact": "VP"}, "name": "VP on ZnO(10-10)", "semiconductor": "ZnO", "semiconductor_face": "(10-10)", "contact": "VP", "contact_structure": "relaxed from COD 1539250", "contact_space_group": "P6_3/mmc", "spin": "none, so any magnetic order is left out", "terminating_element": null, "segregated_element": null, "method": "Periodic cells of alternating semiconductor and contact, each with two interfaces and its own orientation of the contact, which takes the strain. The learned potential PET-MAD chose each cell's endings and arrangement. Our DFT code then relaxed all but the semiconductor's middle in r²SCAN (PAW, 480 eV). A barrier joins r²SCAN's Fermi level to the bulk's HSE06 band edges through the electrostatic potential in that middle, with spin–orbit coupling in the valence edge. It and the interface energy are means of the cell's two interfaces. The interface energy is against the bulk semiconductor and the strained contact, whose strain energy is the learned potential's, at the chemical potentials given, which are in the middle of any range that is left free, and against the pure element for any added atoms. That with no reservoir has each cell at the potentials that favour it least, of those that the two crystals allow. A relaxation has settled once its forces are under 0.12 eV/Å and the next step promises under 0.03 eV, or once they are under 0.35 eV/Å and two steps have gained under 0.03 eV.", "check_against_measurements": {"summary": "This method failed its comparison with measurements on such contacts. Against published electron barriers of 28 contacts on ZnO and β-Ga₂O₃, it was 0.57 eV off (root mean square), and 0.28 eV too low on average. The difference between two contacts was 0.75 eV off, which is worse than the 0.25 eV of predicting none, as it makes barriers vary with the metal far more than measured ones do. Compounds and interface energies are unchecked. That comparison came before the search was made to favour stoichiometric faces, and a rerun of most of its cases was still worse than predicting none. The calculated gaps of ZnO and β-Ga₂O₃ are only 2.50 and 4.19 eV, against a measured 3.35 (as quoted in Allen's thesis, University of Canterbury, 2008) and 4.88 (as quoted by Mock et al., Physical Review B 96, 245205, 2017), so hole barriers are probably too low. So these values are this method's, and aren't known to be a real contact's.", "properties": {}}, "notes": ["with one cell, the barrier is that of the arrangement found, and another search could give a different one", "every interface is clean and at 0 K; the search lets the outer 3 to 4 Å of each crystal mix, which for a reactive metal can take up most or all of the contact, as that may be only 11 Å thick", "the search is short and can miss the lowest arrangement, and the barriers have no image lowering or band bending", "the k-mesh is shifted to leave out the zone's centre, so states at a band's very edge aren't sampled; a negative barrier means that the Fermi level lies in the band, and its size is rough", "VASP supplied the band edges' small steps from the k-mesh to the true extrema, and the spin–orbit shift", "in choosing the cells, any more or less O than a stoichiometric face has was priced at whichever end of the semiconductor's range of chemical potentials favours it least"], "caution": "Some of these results are doubtful; see the notes after them.", "electron_barrier_eV": -0.08, "hole_barrier_eV": 2.58, "hse06_band_gap_eV": 2.5, "interface_energy_J_per_m2": 0.43, "interface_energy_with_no_reservoir_J_per_m2": 1.59, "values_are": "means over the cells", "cells_without_a_result": 0, "barrier_standard_error_eV": 0.27, "barrier_standard_error_is": "from the 0.27 eV by which such a contact's cells usually scatter", "chemical_potentials_against_the_elements_eV": {"Zn": -1.64, "O": -1.64, "V": -0.89, "P": -0.89}, "cells": [{"contact_face": "(0001)", "contact_strains_percent": [2.9, -4.1], "area_angstrom2": 33.8, "formula": "O37P24V24Zn34", "electron_barrier_eV": -0.08, "hole_barrier_eV": 2.58, "interface_energy_J_per_m2": 0.43, "rough_electron_barriers_at_the_semiconductors_upper_and_lower_faces_from_the_field_in_its_middle_eV": [-0.14, -0.01], "k_mesh": [6, 6, 1], "largest_force_eV_per_angstrom": 0.034, "relaxation_settled": true, "thickest_mixed_layer_angstrom": 0.0, "contact_atoms": 48, "contact_atoms_over_3.6_angstrom_from_the_semiconductors": 32, "structure_from_the_learned_potential": {"lattice_angstrom": [[3.239, 5.226, 0.0], [-3.239, 5.226, 0.0], [0.015, -3.464, 43.435]], "species": ["V", "V", "V", "V", "P", "P", "P", "P", "V", "V", "V", "V", "O", "O", "O", "O", "O", "Zn", "Zn", "Zn", "Zn", "O", "O", "O", "O", "Zn", "Zn", "O", "O", "Zn", "Zn", "Zn", "O", "Zn", "O", "Zn", "O", "Zn", "O", "Zn", "O", "Zn", "O", "Zn", "O", "Zn", "O", "Zn", "O", "Zn", "O", "Zn", "O", "Zn", "O", "Zn", "O", "Zn", "O", "Zn", "O", "Zn", "O", "Zn", "Zn", "O", "O", "O", "O", "Zn", "Zn", "Zn", "Zn", "O", "O", "O", "O", "Zn", "Zn", "Zn", "Zn", "O", "O", "P", "P", "P", "P", "V", "V", "V", "V", "P", "P", "P", "P", "V", "V", "V", "V", "P", "P", "P", "P", "V", "V", "V", "V", "P", "P", "P", "P", "V", "V", "V", "V", "P", "P", "P", "P"], "cartesian_positions_angstrom": [[-1.643, 3.055, -15.813], [1.627, 3.055, -15.814], [-0.008, 0.449, -15.803], [-0.009, 5.69, -15.732], [-0.006, 2.255, -14.287], [1.668, 4.759, -14.254], [-1.689, 4.757, -14.25], [-0.008, 7.569, -14.156], [-0.008, 0.634, -12.776], [-0.014, 5.806, -12.741], [1.462, 2.865, -12.467], [-1.462, 2.873, -12.469], [-0.002, 4.049, -12.033], [1.598, 6.257, -11.764], [-1.618, 6.254, -11.757], [1.677, 3.228, -10.376], [-1.683, 3.228, -10.373], [1.616, 5.142, -10.048], [-1.629, 5.14, -10.041], [-0.002, 2.617, -9.438], [-0.003, 7.776, -9.392], [-0.008, 0.646, -9.256], [-0.006, 5.818, -9.238], [-0.001, 3.214, -7.549], [-0.002, 8.448, -7.531], [-0.003, 10.424, -7.381], [-0.002, 5.184, -7.359], [-1.624, 5.849, -6.509], [1.618, 5.85, -6.508], [-1.622, 7.828, -6.561], [1.62, 7.829, -6.562], [1.62, 5.218, -4.631], [1.619, 3.24, -4.701], [-1.62, 5.218, -4.632], [-1.618, 3.24, -4.701], [0.0, 2.62, -3.74], [0.0, 0.64, -3.74], [0.0, 7.846, -3.74], [0.0, 5.866, -3.74], [0.0, 0.008, -1.87], [0.0, 8.479, -1.87], [0.0, 5.233, -1.87], [0.0, 3.253, -1.87], [1.619, 2.62, -0.935], [-1.619, 5.866, -0.935], [-1.619, 2.62, -0.935], [1.619, 5.866, -0.935], [-1.619, 5.233, 0.935], [-1.619, 3.253, 0.935], [1.619, 5.233, 0.935], [1.619, 3.253, 0.935], [0.0, 7.846, 1.87], [0.0, 5.866, 1.87], [0.0, 2.62, 1.87], [0.0, 0.64, 1.87], [0.0, 5.233, 3.74], [0.0, 3.253, 3.74], [0.0, 0.008, 3.74], [0.0, 8.479, 3.74], [-1.619, 2.618, 4.652], [1.619, 5.863, 4.678], [1.619, 2.618, 4.652], [-1.62, 5.863, 4.678], [-1.618, 5.202, 6.509], [1.621, 5.202, 6.509], [-1.616, 3.224, 6.557], [1.622, 3.224, 6.557], [0.001, 5.825, 7.466], [0.001, 0.599, 7.465], [0.003, 7.804, 7.448], [0.003, 2.578, 7.448], [0.004, 5.143, 9.273], [0.004, 10.369, 9.273], [0.005, 3.173, 9.375], [0.005, 8.399, 9.375], [1.622, 5.781, 10.23], [-1.616, 5.781, 10.231], [1.624, 7.75, 10.247], [-1.614, 7.75, 10.247], [1.636, 5.23, 12.052], [-1.603, 5.23, 12.052], [-1.608, 3.197, 12.155], [1.631, 3.197, 12.155], [0.01, 5.727, 13.646], [0.01, 0.501, 13.646], [-1.612, 3.025, 13.759], [1.627, 3.026, 13.759], [0.009, 7.434, 15.192], [0.009, 2.209, 15.192], [-1.611, 4.823, 15.219], [1.627, 4.823, 15.219], [0.007, 9.212, 16.769], [0.007, 3.986, 16.77], [-1.612, 6.595, 16.778], [1.627, 6.595, 16.778], [1.628, 4.818, 18.32], [0.008, 7.437, 18.316], [0.008, 2.212, 18.316], [-1.611, 4.818, 18.32], [0.008, 0.434, 19.874], [-1.612, 3.045, 19.876], [1.627, 3.045, 19.876], [0.008, 5.66, 19.874], [1.627, 4.822, 21.427], [0.007, 7.436, 21.426], [0.008, 2.21, 21.427], [-1.612, 4.822, 21.427], [0.007, 9.213, 22.981], [1.624, 6.596, 22.98], [-1.61, 6.596, 22.98], [0.007, 3.989, 22.982], [1.633, 4.818, 24.539], [0.008, 7.44, 24.534], [0.008, 2.209, 24.528], [-1.618, 4.819, 24.54], [0.007, 0.458, 26.103], [-1.598, 3.031, 26.088], [1.612, 3.031, 26.088], [0.008, 5.663, 26.073]]}, "structure_relaxed_in_r2scan": {"lattice_angstrom": [[3.239, 5.226, 0.0], [-3.239, 5.226, 0.0], [0.009, -3.439, 43.429]], "species": ["V", "V", "V", "V", "P", "P", "P", "P", "V", "V", "V", "V", "O", "O", "O", "O", "O", "Zn", "Zn", "Zn", "Zn", "O", "O", "O", "O", "Zn", "Zn", "O", "O", "Zn", "Zn", "Zn", "O", "Zn", "O", "Zn", "O", "Zn", "O", "Zn", "O", "Zn", "O", "Zn", "O", "Zn", "O", "Zn", "O", "Zn", "O", "Zn", "O", "Zn", "O", "Zn", "O", "Zn", "O", "Zn", "O", "Zn", "O", "Zn", "Zn", "O", "O", "O", "O", "Zn", "Zn", "Zn", "Zn", "O", "O", "O", "O", "Zn", "Zn", "Zn", "Zn", "O", "O", "P", "P", "P", "P", "V", "V", "V", "V", "P", "P", "P", "P", "V", "V", "V", "V", "P", "P", "P", "P", "V", "V", "V", "V", "P", "P", "P", "P", "V", "V", "V", "V", "P", "P", "P", "P"], "cartesian_positions_angstrom": [[-1.639, 3.121, -15.8], [1.632, 3.122, -15.8], [-0.004, 0.489, -15.801], [-0.003, 5.729, -15.776], [-0.003, 2.302, -14.291], [1.646, 4.832, -14.269], [-1.653, 4.833, -14.269], [-0.003, 7.583, -14.192], [-0.003, 0.687, -12.767], [-0.003, 5.879, -12.734], [1.452, 2.921, -12.466], [-1.458, 2.92, -12.465], [-0.004, 4.099, -11.965], [1.637, 6.281, -11.775], [-1.644, 6.282, -11.774], [1.684, 3.246, -10.366], [-1.689, 3.245, -10.366], [1.62, 5.162, -10.085], [-1.625, 5.161, -10.086], [-0.002, 2.647, -9.467], [-0.003, 7.793, -9.396], [-0.002, 0.671, -9.264], [-0.003, 5.833, -9.241], [-0.001, 3.226, -7.535], [-0.001, 8.467, -7.507], [-0.002, 10.445, -7.417], [-0.002, 5.197, -7.386], [-1.623, 5.86, -6.506], [1.62, 5.86, -6.506], [-1.624, 7.838, -6.57], [1.621, 7.838, -6.57], [1.621, 5.221, -4.651], [1.618, 3.242, -4.685], [-1.62, 5.221, -4.651], [-1.618, 3.242, -4.685], [0.0, 2.62, -3.74], [0.0, 0.64, -3.74], [0.0, 7.846, -3.74], [0.0, 5.866, -3.74], [0.0, 0.008, -1.87], [0.0, 8.479, -1.87], [0.0, 5.233, -1.87], [0.0, 3.253, -1.87], [1.619, 2.62, -0.935], [-1.619, 5.866, -0.935], [-1.619, 2.62, -0.935], [1.619, 5.866, -0.935], [-1.619, 5.233, 0.935], [-1.619, 3.253, 0.935], [1.619, 5.233, 0.935], [1.619, 3.253, 0.935], [0.0, 7.846, 1.87], [0.0, 5.866, 1.87], [0.0, 2.62, 1.87], [0.0, 0.64, 1.87], [0.0, 5.233, 3.74], [0.0, 3.253, 3.74], [0.0, 0.008, 3.74], [0.0, 8.479, 3.74], [-1.619, 2.61, 4.667], [1.62, 5.856, 4.672], [1.619, 2.61, 4.667], [-1.619, 5.856, 4.672], [-1.618, 5.183, 6.518], [1.621, 5.183, 6.518], [-1.618, 3.203, 6.556], [1.621, 3.203, 6.556], [0.002, 5.802, 7.454], [0.002, 0.576, 7.454], [0.001, 7.78, 7.477], [0.001, 2.554, 7.477], [0.003, 5.12, 9.292], [0.003, 10.346, 9.292], [0.002, 3.147, 9.371], [0.002, 8.373, 9.371], [1.622, 5.761, 10.209], [-1.617, 5.761, 10.209], [1.622, 7.725, 10.29], [-1.617, 7.725, 10.29], [1.624, 5.24, 12.07], [-1.614, 5.24, 12.069], [-1.614, 3.207, 12.134], [1.624, 3.207, 12.134], [0.005, 5.82, 13.645], [0.005, 0.595, 13.644], [-1.613, 3.079, 13.747], [1.623, 3.079, 13.747], [0.005, 7.511, 15.185], [0.005, 2.286, 15.185], [-1.616, 4.897, 15.158], [1.626, 4.897, 15.157], [0.005, 9.304, 16.752], [0.005, 4.078, 16.753], [-1.614, 6.67, 16.772], [1.624, 6.67, 16.772], [1.624, 4.9, 18.288], [0.005, 7.512, 18.285], [0.005, 2.285, 18.286], [-1.613, 4.9, 18.288], [0.005, 0.5, 19.85], [-1.616, 3.113, 19.852], [1.627, 3.113, 19.852], [0.005, 5.728, 19.849], [1.622, 4.894, 21.403], [0.005, 7.509, 21.405], [0.005, 2.285, 21.406], [-1.612, 4.894, 21.403], [0.005, 9.294, 22.958], [1.625, 6.675, 22.96], [-1.614, 6.675, 22.96], [0.005, 4.064, 22.959], [1.625, 4.891, 24.518], [0.005, 7.509, 24.519], [0.005, 2.275, 24.515], [-1.614, 4.891, 24.518], [0.005, 0.506, 26.072], [-1.602, 3.108, 26.068], [1.613, 3.108, 26.068], [0.005, 5.729, 26.056]]}}], "notes_on_the_results": {"notes": ["in cell 1 the two interfaces together hold much more O than the semiconductor's formula gives, as the search could add and remove atoms; a real contact with less O to draw on could have another barrier", "at electron barriers under 0.37 eV the Fermi level is inside r²SCAN's own conduction band, whose electrons may hold the barrier up", "the search could add or remove atoms at the chemical potentials given, as if from a reservoir, and the interface energy includes what that gained; had the two crystals been their only source, with pure elements left over, the same cells would give 1.59 J/m², or less if those elements reacted in turn"]}, "run_times": ["structure search with the learned potential PET-MAD (119 atoms): 414 s on 16 vCPUs (AMD EPYC).", "r²SCAN relaxation in our DFT code (119 atoms): 139 s on 16 vCPUs (Intel Xeon).", "r²SCAN single point in our DFT code (119 atoms): 707 s on 16 vCPUs (Intel Xeon)."]}